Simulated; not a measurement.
{"formula": "Li5VO4F", "space_group": "Cc", "property": "effective masses", "method": {"name": "r²SCAN+U without spin–orbit coupling or phonons, as the bare bands' conductivity masses, averaged over each edge's carriers at 300 K", "program": "The DFT code and BoltzTraP2 26.3.1"}, "notes": ["A carrier's mass is the harmonic mean over directions.", "The distance to the next band is the least at one k-point, among the states within 0.1 eV of the edge.", "A density-of-states mass is that of one band with both spins which would hold as many carriers.", "The moments are held in their order, which a real crystal may have lost at 300 K. Another order, even of nearly the same energy, can halve or double a heavy mass.", "These masses can depend strongly on the U, and with the same U two codes differed by a quarter in one of our tests. Real carriers in such a crystal may hop as small polarons, which are left out.", "Coordinates of k are in the reciprocal axes of the conventional cell.", "The remaining notes are on the crystal's structure and ground state.", "r²SCAN+U can choose the wrong magnetic order, or give one to a crystal that really has none.", "A U can give moments to a compound with one d electron that really has none, as it does the metal SrVO₃, and VO₂, whose ions really pair."], "caution": "Some of these results are doubtful; see the notes after them.", "values": {"electron_mass_mₑ": 6.0, "electron_masses_by_direction_mₑ": {"at 24° from a": 3.0, "along [101]": 8.5, "along b": 21}, "electron_density_of_states_mass_mₑ": 3.7, "effective_density_of_conduction_states_at_300_K_per_cm3": 1.8e+20, "conduction_bottom_at": "Γ", "distance_to_the_next_conduction_band_of_its_spin_eV": 0.0, "distance_to_the_conduction_bottom_of_the_other_spin_eV": 0.73, "hole_mass_mₑ": 27, "hole_masses_by_direction_mₑ": {"along b": 20, "normal to the bc plane": 26, "along c": 46}, "hole_density_of_states_mass_mₑ": 16, "effective_density_of_valence_states_at_300_K_per_cm3": 1.6e+21, "valence_top_at": "zone-boundary point k = (0.5, 0.5, −0.5)", "distance_to_the_next_valence_band_of_its_spin_eV": 0.0, "distance_to_the_valence_top_of_the_other_spin_eV": 2.63}, "structure": {"cell": {"a": 5.672, "b": 8.826, "c": 8.794, "beta": 102.08}, "sites": [["Li", "4a", 0, 0.1188, 0], ["Li", "4a", 0.048, 0.3445, 0.4897], ["Li", "4a", 0.1611, 0.1685, 0.2995], ["Li", "4a", 0.3002, 0.3366, 0.1172], ["Li", "4a", 0.3493, 0.1187, 0.6095], ["V", "4a", 0.1307, 0.409, 0.7855], ["O", "4a", 0.0278, 0.3404, 0.9487], ["O", "4a", 0.183, 0.3887, 0.3083], ["O", "4a", 0.3239, 0.3387, 0.6665], ["O", "4a", 0.3461, 0.1095, 0.1391], ["F", "4a", 0.0194, 0.1171, 0.4824]], "relaxed_in": "r²SCAN+U (U = 1 eV on V)", "starting_structure": "a calculated one from the Materials Project"}, "ground_state": {"method": "r²SCAN+U", "program": "dft", "energy_above_hull_meV_per_atom": 57, "magnetic_order": "ferromagnetic", "kind_of_order_is_decided_in_this_method": false}, "notes_on_the_results": {"notes": ["The gap of these bands, 1.34 eV, is well under HSE06's, 3.00, but HSE06 can overstate the gaps of such compounds, so either may be the nearer.", "The remaining notes are on the crystal's structure and ground state.", "The magnetic order is undecided, since the lowest states are too close to rank with confidence.", "The gap depends on the order: in r²SCAN+U and on the same k-points, another state, with opposed spins and no net moment, has a gap that is 0.09 eV wider."], "on_the_method": {"known_error": "We have no test on magnets or on bands as narrow as its electrons' and holes', whose masses depend strongly on the functional and the U, and whose real carriers often hop as small polarons."}}, "run_times": {"this_property": ["r²SCAN+U single point with band energies, 6 runs (22 atoms, 240 k-points, spin-polarised): from 29 s (bands at 12 k-points) to 1.8 min (bands at 320 k-points) on 16 vCPUs (Intel Xeon), summing to 6.8 min.", "BoltzTraP2, band interpolation and Boltzmann transport (22 atoms, 4 bands, 308 irreducible k-points): 4 s on 4 vCPUs (AMD EPYC).", "Together these used 1.8 vCPU-hours."]}}